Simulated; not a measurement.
{"formula": "Y6IrIn2", "space_group": "Amm2", "property": "Bader charges", "method": {"name": "r²SCAN, with Bader's analysis of the density", "program": "our DFT code", "known_error": "In our tests on over 100 crystals, our DFT code's and VASP's mean charges of an element differed by 0.01 e in the median, and by about 0.3 e at most, in perchlorates, where our DFT code's match a calculation with all the electrons."}, "notes": ["Sites are numbered by element in the order of the structure's list, and are given only where an element's atoms differ by 0.05 e or more.", "A Bader charge is not an oxidation state: in a salt it's usually smaller, and in an alloy it also counts how the atoms share the space.", "Our own script averages the atoms' charges, and gives any maximum of the density on a bond between two like atoms of a non-metal or metalloid to those atoms.", "Electrons between the atoms, as in an electride, count as an atom's unless the density has a maximum there.", "The values leave out spin–orbit coupling.", "The remaining notes are on the crystal's structure and ground state.", "r²SCAN can give a metal moments that are too large, or that the real one lacks, and can choose the wrong order."], "structure": {"cell": {"a": 3.886, "b": 15.171, "c": 8.57}, "sites": [["Y", "2a", 0, 0, 0], ["Y", "2b", 0.5, 0, 0.3749], ["Y", "4d", 0, 0.1999, 0.4085], ["Y", "4e", 0.5, 0.1227, 0.7274], ["Ir", "2a", 0, 0, 0.6278], ["In", "4e", 0.5, 0.165, 0.108]], "relaxed_in": "r²SCAN", "starting_structure": "a calculated one from the Alexandria database"}, "values": {"mean_charges_e": {"Y": 1.31, "Ir": -3.36, "In": -2.26}, "charges_of_unlike_sites_e": {"Y1": 1.37, "Y2": 1.33, "Y3": 1.28, "Y4": 1.31}, "mean_basin_volumes_Å3": {"Y": 20.4, "Ir": 41.3, "In": 44.4}}, "ground_state": {"method": "r²SCAN", "program": "our DFT code", "energy_above_hull_meV_per_atom": 44, "magnetic_order": "ferromagnetic"}, "run_times": {"this_property": ["Our DFT code, r²SCAN single point with Bader charges, 2 runs (9 atoms, 336 k-points, spin-polarised): 58 s to 3.6 min each on 16 vCPUs (AMD EPYC)."]}}